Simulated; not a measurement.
{"formula": "Ba3Np2PuO9", "space_group": "C2/m", "property": "relaxed structure and formation energy", "method": {"name": "r²SCAN", "program": "dft", "known_error": "On compounds of Pa to Cm in our tests, with or without rVV10, it missed over 50 measured formation enthalpies by 0.07 to 0.08 eV per atom and 147 volumes by 2.2% on average."}, "notes": ["A learned potential took the relaxation's first steps, and DFT finished it. No distortion of lower symmetry was looked for, except any that an order of spins or orbitals brings, so the crystal may be unstable against one.", "The values with spin–orbit coupling rest on a further run, with no atom moved and the spins started along c. All the others leave it out. With Pa to Cm we haven't tested the coupling's effect on the formation energy against measurement, and it can differ much between functionals and between programs.", "The hull is built from a list of measured and predicted phases of these elements, in the same method. Most of those were relaxed by a learned potential and then loosely by DFT, which in a few left the potential's cell as it was.", "In our tests the cohesive energies of Th to Cm missed by up to 1 eV per atom.", "The density takes Pu's mass number as 244.", "A label such as Ba1 counts that element's sites, in the structure's order.", "The formation energy is relative to bcc Ba, α-Np, distorted δ-Pu (not its usual form, antiferromagnetic in r²SCAN, unlike the real metal) and O₂ molecules.", "Our list of phases has no other structure of this formula, so none was compared.", "A partly filled 5f shell has several states in r²SCAN, and a calculation can end in one that is up to 0.1 eV per atom above the lowest, with another gap and another ranking of the magnetic orders. An order of the 5f electrons can distort a crystal far more here than it really does: in our tests it strained a cubic one by 3.5%.", "The moments on neptunium and plutonium are the spins alone, without the orbital moment, which opposes the spin and is usually as large or larger. The real moments on neptunium and plutonium, and their order, may be quite different, or they may vanish.", "Neptunium and plutonium have no stable isotopes, so this crystal is radioactive.", "r²SCAN can choose the wrong magnetic order, or give one to a crystal that really has none."], "structure": {"cell": {"a": 10.805, "b": 6.22, "c": 7.676, "beta": 90.31}, "sites": [["Ba", "2a", 0, 0, 0], ["Ba", "4i", 0.328, 0, 0.3306], ["Np", "4i", 0.3284, 0, 0.8298], ["Pu", "2c", 0, 0, 0.5], ["O", "2b", 0, 0.5, 0], ["O", "4e", 0.25, 0.25, 0], ["O", "4i", 0.1402, 0, 0.7073], ["O", "8j", 0.1116, 0.247, 0.3584]], "relaxed_in": "r²SCAN", "before_relaxation": {"source": "a calculated one from the Alexandria database", "space_group": "P-3m1", "cell": {"a": 6.258, "c": 7.664}, "sites": [["Ba", "1a", 0, 0, 0], ["Ba", "2d", "1/3", "2/3", 0.3354], ["Np", "2d", "1/3", "2/3", 0.8334], ["Pu", "1b", 0, 0, 0.5], ["O", "3e", 0.5, 0, 0], ["O", "6i", 0.1689, 0.8311, 0.6699]]}}, "values": {"formation_energy_eV_per_atom": -3.372, "energy_above_hull_meV_per_atom": 30, "cohesive_energy_eV_per_atom": 6.28, "band_gap_eV": 0.74, "gap_is_direct": false, "least_direct_gap_eV": 0.76, "density_g_per_cm3": 8.2, "volume_Å3_per_atom": 17.2, "magnetic_order": "antiferromagnetic", "kind_of_order_is_decided_in_this_method": true, "net_moment_μB_per_formula_unit": 0.0, "formation_energy_with_spin_orbit_eV_per_atom": -3.367, "band_gap_with_spin_orbit_eV": 0.81, "dimensions_of_bonding": 3, "is_polar": false, "nearest_neighbours_Å": {"Pu–O": 2.19, "Np–O": 2.2, "Ba–O": 2.72}, "neighbours": {"Ba1": "12 O (2 at 2.72 and 10 at 3.11 to 3.37 Å, the nearest two 180° apart) [BaO₁₂ cuboctahedron]", "Ba2": "12 O at 2.81 to 3.54 Å [distorted BaO₁₂ cuboctahedron]", "Np": "6 O at 2.20 to 2.26 Å [NpO₆ octahedron, angles 84 to 98°]", "Pu": "6 O (2 at 2.19 and 4 at 2.24 Å) [PuO₆ octahedron, angles 87 to 93°]", "O1 and O2": "2 Np at 2.20 to 2.26 Å (180° apart) and 4 Ba at 3.09 to 3.15 Å", "O3": "1 Pu at 2.19 Å, 1 Np at 2.24 Å and 3 Ba (1 at 2.72 and 2 at 3.14 Å)", "O4": "1 Np at 2.23 Å, 1 Pu at 2.24 Å and 4 Ba (2 at 2.81 to 2.93 and 2 at 3.37 to 3.45 Å)"}, "shortest_distances_of_other_pairs_Å": {"Ba–Np": 3.74, "Ba–Pu": 3.78}, "lowest_mixture_of_other_formulas": [{"formula": "BaNpO3", "space_group": "Pnma", "share_of_atoms": 0.667, "formation_energy_eV_per_atom": -3.433, "structure_is_by_analogy": true}, {"formula": "BaPuO3", "space_group": "Pnma", "share_of_atoms": 0.333, "formation_energy_eV_per_atom": -3.34, "structure_is_from": "the Materials Project"}], "energy_above_that_mixture_meV_per_atom": 30}, "notes_on_the_results": {"notes": ["The crystal's relaxation began in space group P-3m1 with 15 atoms in the primitive cell, and didn't keep that symmetry.", "Through its 12 O, Ba1 shares faces with 6 Ba, 6 Np and 2 Pu, and corners with 12 Ba. Through its 12 O, Ba2 shares faces with 6 Ba, 5 Np and 3 Pu, and corners with 12 Ba. Through its 6 O, Np shares faces with 8 Ba, and corners with 3 Np (Np–O–Np 180°) and 3 Pu. Through its 6 O, Pu shares faces with 8 Ba, and corners with 6 Np.", "Its gap is called direct or indirect in the zone of the magnetic cell, which is twice as large as the crystal's primitive cell and folds its bands. r²SCAN puts the filled 5f levels of neptunium and plutonium too high and the empty ones too low, so the real gap may be much wider than r²SCAN's, as it was by 1.5 to 2 eV in our tests of three dioxides.", "Spin–orbit coupling changes the gap by at most a third, and on average narrows the direct gaps by under a third of the least one, so the bands are taken not to be inverted by it."]}, "run_times": {"relaxation_and_ground_state": ["The learned potential PET-OMat, first guess at the structure, which DFT may not use (15 atoms): 10 s on 4 vCPUs (Intel Xeon).", "r²SCAN single point, 6 runs (15 atoms, spin-polarised): from 59 s (36 k-points) to 3.2 min (144 k-points) on 4 vCPUs (Intel Xeon), summing to 13 min.", "r²SCAN single point, 14 runs (30 atoms, spin-polarised): from 47 s (50 k-points, light settings) to 11 min (72 k-points, light settings) on 16 vCPUs, summing to 47 min.", "r²SCAN relaxation, 3 runs (spin-polarised): from 94 s (15 atoms, 100 k-points, 7 steps) to 9.1 min (30 atoms, 36 k-points, 15 steps) on 16 vCPUs (Intel Xeon), summing to 16 min.", "r²SCAN single point with band energies, 3 runs (30 atoms, spin-polarised): from 89 s (72 k-points, bands at 26 k-points) to 4.3 min (72 k-points, bands at 93 k-points) on 16 vCPUs, summing to 7.3 min.", "r²SCAN+SOC single point with band energies, 2 runs (30 atoms, 24 k-points): 21 min (bands at 11 k-points) and 60 min (with a search for the band edges over many further k-points) on 16 vCPUs (Intel Xeon).", "Together these used 42 vCPU-hours."]}}